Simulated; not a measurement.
{"formula": "MoAl5", "space_group": "P6_322", "property": "Seebeck coefficient against doping and temperature", "of": {"carriers": "holes"}, "method": {"name": "Boltzmann equation at a constant relaxation time, on HSE06's bands with spin–orbit coupling, as our own script fitted them to its levels and r²SCAN's", "program": "The DFT code and BoltzTraP2 26.3.1", "known_error": "In our tests on five undoped semimetals at 300 K, it had the wrong sign in two, and missed the measured coefficients by 8 to 79 μV/K, while it gave another, Fe₂VAl, a false gap of about 1 eV. In later tests with the DFT code on ScAs and WSi₂, whose bands overlap by over 1 eV, it had the right signs, and missed their small coefficients by up to 7 μV/K. Our only test on a doped crystal whose bands overlap by over 0.1 eV in r²SCAN was Cu₃SbSe₄, which is really a semiconductor, and there it missed measured coefficients by up to 370 μV/K. Our checks add no k-points between the lines that a note describes, so a value can occasionally be off by several times what they show, above all where many bands cross near an edge, as in a supercell."}, "notes": ["Each mass is that of one parabolic band with as many holes and the same conductivity or Seebeck coefficient. Those are of the holes alone, and count the undoped crystal's own among them.", "The values without an axis are for grains of all orientations side by side.", "While one sign of carrier conducts, the coefficient depends on how the relaxation time changes with energy, and not on its length. The second set of values has scattering in proportion to the density of states, which in doped crystals missed measurements by more, nearly always falling short, and sometimes had the wrong sign. Among undoped semimetals it had the measured sign in CoSi, NbP, NbAs, TaAs and ScAs, but on r²SCAN's bands not in Fe₂VAl.", "Doping only moves the Fermi level in the static crystal's bands, which is crude at 10²¹ per cm³. Phonon drag and polarons are left out, and whether the crystal can be so doped or so heated isn't calculated."], "caution": "Some of these results are doubtful; see the notes after them.", "structure": {"cell": {"a": 4.872, "c": 8.835}, "sites": [["Mo", "2c", "1/3", "2/3", 0.25], ["Al", "2b", 0, 0, 0.25], ["Al", "2d", "1/3", "2/3", 0.75], ["Al", "6g", 0.6626, 0, 0]], "relaxed_in": "r²SCAN", "starting_structure": "a measured one from the Crystallography Open Database"}, "values": {"net_doping_per_cm3": [1e+18, 1e+19, 1e+20, 1e+21], "seebeck_coefficient_microvolt_per_K": {"300 K": [3, 3, 3, 2], "600 K": [5, 5, 5, 3], "900 K": [5, 5, 5, 3]}, "seebeck_coefficient_with_scattering_by_density_of_states_microvolt_per_K": {"300 K": [15, 15, 14, 6], "600 K": [24, 24, 23, 12], "900 K": [28, 28, 27, 16]}, "seebeck_coefficient_by_axis_microvolt_per_K": {"a": {"300 K": [5, 5, 5, 3], "600 K": [8, 8, 8, 6], "900 K": [10, 10, 10, 7]}, "c": {"300 K": [-1, -1, -1, -2], "600 K": [-3, -3, -3, -4], "900 K": [-5, -5, -5, -8]}}, "conductivity_over_relaxation_time_1e18_per_ohm_m_s": {"300 K": [330, 330, 330, 350], "600 K": [330, 330, 330, 350], "900 K": [330, 330, 330, 340]}, "conductivity_over_relaxation_time_by_axis_1e18_per_ohm_m_s": {"a": {"300 K": [340, 340, 340, 370], "600 K": [340, 340, 350, 360], "900 K": [340, 340, 350, 360]}, "c": {"300 K": [310, 310, 310, 310], "600 K": [310, 310, 310, 310], "900 K": [310, 310, 310, 300]}}, "undoped_seebeck_coefficient_microvolt_per_K": {"300 K": 3, "600 K": 5, "900 K": 5}, "undoped_seebeck_coefficient_with_scattering_by_density_of_states_microvolt_per_K": {"300 K": 15, "600 K": 24, "900 K": 28}, "undoped_seebeck_coefficient_by_axis_microvolt_per_K": {"a": {"300 K": 5, "600 K": 8, "900 K": 10}, "c": {"300 K": -1, "600 K": -3, "900 K": -5}}, "undoped_conductivity_over_relaxation_time_1e18_per_ohm_m_s": {"300 K": 330, "600 K": 330, "900 K": 330}, "undoped_conductivity_over_relaxation_time_by_axis_1e18_per_ohm_m_s": {"a": {"300 K": 340, "600 K": 340, "900 K": 340}, "c": {"300 K": 310, "600 K": 310, "900 K": 310}}, "undoped_carriers_of_each_sign_per_cm3": {"300 K": 2.7e+21, "600 K": 2.8e+21, "900 K": 2.8e+21}, "fermi_level_below_the_valence_band_top_eV": {"300 K": [0.6, 0.6, 0.61, 0.72], "600 K": [0.6, 0.61, 0.62, 0.72], "900 K": [0.61, 0.61, 0.62, 0.73]}, "conductivity_mass_in_electron_masses": {"300 K": [0.42, 0.42, 0.42, 0.44], "600 K": [0.42, 0.42, 0.42, 0.44], "900 K": [0.43, 0.43, 0.43, 0.45]}, "seebeck_mass_in_electron_masses": {"300 K": [0.72, 0.72, 0.7, 0.54], "600 K": [0.69, 0.69, 0.68, 0.53], "900 K": [0.67, 0.66, 0.65, 0.5]}, "highest_power_factor_over_relaxation_time_1e10_W_per_m_K2_s": {"300 K": null, "600 K": 0.77, "900 K": 0.94}, "doping_at_that_power_factor_per_cm3": {"300 K": null, "600 K": 1e+17, "900 K": 1e+17}, "seebeck_coefficient_at_that_power_factor_microvolt_per_K": {"300 K": null, "600 K": 5, "900 K": 5}, "overlap_of_these_bands_eV": 1.81}, "ground_state": {"method": "r²SCAN", "program": "dft", "energy_above_hull_meV_per_atom": 0, "magnetic_order": "none"}, "notes_on_the_results": {"notes": ["The bands are r²SCAN's, corrected by a fit to HSE06's own levels at 60 k-points. Near the edges the fit misses a point that is left out of it by about 9 meV, on average.", "The bands have an overlap of 1.81 eV, against an overlap of 1.63 eV in r²SCAN with spin–orbit coupling. A narrow gap or an overlap can change much with the method, and these results with it.", "Within 0.3 eV of their top, the valence bands have maxima at L (3 valleys). Valleys with a barrier of under 15 meV between them count as one. Where two bands cross, the interpolation can make the crossing look like a valley.", "The sums count the calculated bands' states within 1.2 eV of the band edges, with BoltzTraP2's limit on the Fermi function's argument (fd._FD_XMAX) set to 60. For the second set, our script finds the mean squared velocity at each energy in bins of 0.005 meV, on up to eight randomly shifted k-meshes.", "BoltzTraP2 interpolated the bands from 3,761 k-points that symmetry leaves distinct, and misses further points in and around the overlap by about 2 meV. The crystal's lattice planes lie up to 8.8 Å apart, so each k-point near a band edge was put on a line of 20 across the zone, at right angles to those planes. As a check, the sums were repeated with lines of half as many, and with a Fourier series that is smoother from one line to the next, and on a coarser mesh of the interpolated bands, each time with other random shifts. That changes the given tables of Seebeck coefficients and conductivities by 1% or less, with a coefficient's size taken as at least 86 μV/K and at most 500. Any that it changes by over 5%, or doesn't give, is null, as is an axis's coefficient wherever its conductivity is. So is any mass or power factor that rests on one, or itself changes by over 10%, or whose best doping isn't settled.", "If the real crystal has a gap, even HSE06 may leave it too narrow or closed, since the structure was relaxed without one, which can move the bonds that set it.", "The undoped crystal's own electrons and holes change the coefficient by 10 μV/K or more up to 10²¹ per cm³ at 300 K, up to 10²¹ at 600 K and up to 10²¹ at 900 K, and the second set's often at heavier doping and lower temperature too. Those values hang on the overlap, and on giving electrons and holes the same relaxation time.", "The undoped values hang on the overlap, and the coefficient above all on the assumption that electrons and holes have the same relaxation time.", "The highest power factor is sought among the dopings of 10¹⁷ to 10²¹ per cm³ that give the coefficient the carriers' own sign, and leave the Fermi level within 0.5 eV of the overlap. At 600 and 900 K it is still rising at one of those limits. At 600 and 900 K its coefficient is under 100 μV/K in size, so the carriers' own conduction of heat would leave a poor thermoelectric."]}, "run_times": {"this_property": ["r²SCAN+SOC single point with band energies, 26 runs (12 atoms, 405 k-points): from 9 s (bands at 8 k-points) to 2.3 min (bands at 193 k-points) on 16 vCPUs, summing to 25 min.", "Gaussian-process model of a hybrid's correction to the bands, 4 runs: 2 s each on 4 vCPUs (Intel Xeon), summing to 8 s.", "HSE06+SOC single point with band energies, 3 runs (12 atoms, 48 k-points, light settings): from 3.8 min (bands at 16 k-points) to 6.5 min (bands at 20 k-points) on 16 vCPUs (AMD EPYC), summing to 15 min.", "BoltzTraP2, band interpolation and Boltzmann transport, 3 runs (12 atoms, 32 bands): from 5.2 min to 8.6 min (both of those: 3,761 irreducible k-points) on 16 vCPUs, summing to 19 min.", "BoltzTraP2, band interpolation and Boltzmann transport (12 atoms, 32 bands, 3,761 irreducible k-points): 3.2 min on 4 vCPUs (AMD EPYC).", "BoltzTraP2, band interpolation and search for valleys (12 atoms, 32 bands, 681 irreducible k-points): 30 s on 4 vCPUs (Intel Xeon).", "Together these used 16 vCPU-hours."]}}